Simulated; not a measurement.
{"film": "amorphous In–Ga–Zn oxide (In:Ga:Zn = 1:3:2)", "defect": "one added H", "method": "Plane-wave PAW DFT in VASP 6.6.1, with the potentials In_d, Ga_d_GW, Zn, O and H, at 450 eV, in a periodic amorphous cell of about 72 metal atoms, made self-consistent at the one k-point (¼, ¼, ¼). Each run begins with a rough one in PBEsol, which in a charged cell gives a BRMIX warning, as it starts from neutral atoms. Every run is a single point at a structure that r²SCAN relaxed in our DFT code, in a cell that a learned potential had quenched. A defect's structure is a minimum from a search about one site. It needn't be the lowest there, nor its charge the stable one. The cell has one defect for about 100 O, and a uniform background cancels any charge. Its O are matched to the perfect film's by the least movement, which also names any vacant site, and a distance from the defect is from the nearest of that site and its H. r²SCAN and LAK are meta-GGAs, and HSE06 is a screened hybrid. A quadrupole coupling, as NMR sees it, is C_Q = eQV_zz/h, where V_zz is the largest principal value in size of the electric field gradient at the nucleus, with the atoms at rest and no spin. η is that tensor's asymmetry, from 0 to 1, and near 1 the sign of C_Q means little. Q is 2.85783 for ²H, −25.58 for ¹⁷O, 772 for ¹¹⁵In, 107 for ⁷¹Ga and 122 for ⁶⁷Zn, in mb (Pyykkö, Mol. Phys. 116, 1328, 2018), the last good to 8%. The cores are frozen, so their polarisation is left out. The atoms described are any H, any hydroxyl's O, the nearest metal to any H on metal and, where electrons are trapped, the nearby metal or pair of metals whose spheres gain most s electrons in r²SCAN. Beside an H, those must also match the metals that hold the electrons in our DFT code. If that leaves no O or no metal, the most changed one is added, which is that within 4 Å whose 1s level the defect moves most, up or down. In, Ga and Zn count as bonded to O within 2.65, 2.35 and 2.5 Å, and to H within 2.45, 2.2 and 2.25, and H to O within 1.3.", "film's_making": "The film is modelled by 8 cubic, periodic and stoichiometric cells of 168 atoms, with no surface and no hydrogen of their own. A learned potential cooled each from a melt, at 10 K/ps from 1,900 to 700 K, at no pressure. r²SCAN relaxed the cells to zero pressure, though a cube keeps a shear stress of about 1 GPa, and aged them: it put a vacancy (neutral, and +2) or a proton at each O, or a hydride beside each metal atom, relaxed, undid that and relaxed again, and kept any form that was over 0.04 eV lower with no O–O or metal–metal bond. A wider search can still find lower ones. A sputtered or ALD film isn't made so, and its structure may differ.", "known_errors": "Against PySCF's r²SCAN with all electrons in 11 small molecules, the gradients at In, Ga and Zn were on average 10 to 12% too small with the usual potentials, and 2 to 4% with semicore ones, which free the next s and p shells. With either they were about 4% too small at O, and 3% too large at H. In four cells of amorphous InGaZnO₄, semicore potentials raised In's by 10%, Ga's by 9% and Zn's by 4%. No value here is corrected for that. In five defects' cells with the usual potentials, a cutoff of 600 eV or four k-points moved an element's in r²SCAN by under 1% on average. No larger cell was tried, and no second code has repeated a film.", "lab_check": "Against seven measured couplings of Zn, Ga and O in crystalline oxides and hydroxides, r²SCAN's median miss was 20%, which misses our bar of 15%, LAK's 20% and HSE06's 18%. r²SCAN's were 20 to 26% too small at three Ga, 43% at the one Zn, and up to 17% too large at three O. With semicore potentials, which we tried afterwards, its median miss was 18%. We found none at In or H, or in a film.", "series": "Quadrupole couplings: added H atoms in amorphous In–Ga–Zn oxide (In:Ga:Zn = 1:3:2)", "cell": {"name": "cell 8, site 108", "atoms_with_no_defect": "In12 Ga36 Zn24 O96", "side_Å": 12.84, "film's_density_g/cm³": 5.48}, "charge": "−1", "hydrogen_is": "H on metal", "atoms_within_4_Å_of_the_defect_or_described_below,_by_their_numbers_in_this_cell,_xyz_in_Å": "H 168: 0.00 0.00 0.00; Zn 60: 1.34 0.80 0.11; Ga 13: 0.04 -1.35 -1.37; O 100: -0.21 -2.32 0.16; O 106: -1.92 1.50 0.46; O 152: 1.45 0.04 2.20; O 161: 1.37 -0.44 -2.22; O 105: -1.66 -0.64 -1.95; Ga 29: -2.59 0.13 -0.55; Zn 57: 0.53 -1.82 1.88; O 150: 0.90 2.64 -0.73; O 82: -3.10 -0.85 0.97; O 108: 3.23 0.94 -0.39; Zn 53: -2.54 0.96 2.32; Ga 46: 0.73 1.42 3.27; Zn 59: 3.21 -0.57 -1.76; Ga 31: -0.13 3.03 -2.25; Zn 51: 0.35 3.67 0.88; O 90: 0.08 -3.00 -2.44; Zn 55: -1.71 -3.49 -0.14; O 120: -0.19 1.74 -3.58; O 148: -1.08 1.40 3.58; O 126: 1.34 2.92 2.38", "about_this_form": ["This form came from a search for H on metal, which usually isn't the lowest at this charge: in r²SCAN a hydroxyl beside a metal–metal bond is often lower."], "nuclei": [{"nucleus": "²H of atom 168", "is": "an H on metal", "neighbours_(and_how_many_O_each_metal_has)": "Zn at 1.56 Å (3 O), Ga at 1.92 Å (4 O); nearest O at 2.34 and 2.48 Å", "C_Q_MHz": {"r²SCAN": 0.066, "LAK": 0.069, "HSE06": 0.067}, "η": {"r²SCAN": 0.34, "LAK": 0.33, "HSE06": 0.36}}, {"nucleus": "¹⁷O of atom 161", "is": "the most changed O within 4 Å", "neighbours_(and_how_many_O_each_metal_has)": "Ga at 1.82 Å (4 O), Zn at 1.91 Å (4 O), Zn at 1.94 Å (4 O)", "from_the_defect_Å": 2.64, "in_the_perfect_film": "Ga at 1.81 Å (4 O), Zn at 1.99 Å (4 O), Zn at 2.14 Å (4 O), Zn at 2.17 Å (4 O)", "moved_from_there_Å": 0.5, "in_the_perfect_film_in_r²SCAN": {"C_Q_MHz": 3.67, "η": 0.76}, "C_Q_MHz": {"r²SCAN": 5.08, "LAK": 4.77, "HSE06": 5.23}, "η": {"r²SCAN": 0.81, "LAK": 0.82, "HSE06": 0.81}}, {"nucleus": "⁶⁷Zn of atom 60", "is": "the nearest metal to an H on metal", "neighbours": "O at 1.96, 2.07 and 2.23 Å; H at 1.56 Å; nearest metal Zn at 2.79 Å", "from_the_defect_Å": 1.56, "in_the_perfect_film": "O at 1.99, 2.00, 2.04 and 2.14 Å; nearest metal Zn at 2.76 Å", "moved_from_there_Å": 0.08, "in_the_perfect_film_in_r²SCAN": {"C_Q_MHz": 14.5, "η": 0.72}, "C_Q_MHz": {"r²SCAN": -36.1, "LAK": -36.7, "HSE06": -37.6}, "η": {"r²SCAN": 0.72, "LAK": 0.72, "HSE06": 0.68}}], "other_atoms_within_4_Å": {"columns": "the atom (and its neighbours), its distance from the defect in Å, C_Q in MHz in the perfect film in r²SCAN, the same here in r²SCAN, LAK and HSE06, and η here in r²SCAN", "rows": ["Ga 13 (4 O and 1 H, was 4 O) 1.92 -16.2 -27.5 -27.7 -28.9 0.14", "O 100 (GaZn2) 2.34 4.92 5.50 5.16 5.67 0.18", "O 106 (Ga2Zn) 2.48 3.40 4.03 3.87 4.14 0.38", "O 152 (Ga2Zn2) 2.64 2.49 2.91 2.78 3.05 0.45", "O 105 (InGa2) 2.64 3.68 3.76 3.52 3.97 0.58", "Ga 29 (4 O) 2.65 18.4 15.9 15.9 16.6 0.86", "Zn 57 (4 O) 2.67 24.6 -17.5 -17.8 -18.0 0.97", "O 150 (GaZn3) 2.88 -2.87 3.37 3.17 3.49 0.77", "O 82 (In2GaZn) 3.36 2.96 3.35 3.19 3.50 0.76", "O 108 (GaZn3) 3.38 1.61 -1.99 -1.89 -2.14 0.67", "Zn 53 (5 O) 3.57 -5.7 -10.9 -11.2 -11.1 0.12", "Ga 46 (4 O) 3.64 13.2 8.6 8.5 9.1 0.51", "Zn 59 (4 O) 3.70 -16.6 -14.2 -14.4 -14.5 0.45", "Ga 31 (4 O) 3.78 -7.7 6.7 6.6 6.9 0.85", "Zn 51 (4 O) 3.79 6.9 7.0 7.2 7.2 0.71", "O 90 (Ga3) 3.86 5.53 5.46 5.13 5.64 0.16", "Zn 55 (4 O) 3.89 -18.5 -22.0 -22.3 -22.9 0.67", "O 120 (InGaZn) 3.98 4.97 4.97 4.57 5.20 0.62", "O 148 (Ga2Zn) 3.99 5.65 5.64 5.19 5.88 0.55", "O 126 (Ga2Zn) 4.00 5.99 5.97 5.55 6.16 0.42"]}, "run_times": ["r²SCAN ground state, with core levels and field gradients, in VASP, 2 runs (168 to 169 atoms): 631 to 898 s each on 16 vCPUs (Intel Xeon).", "LAK ground state, with core levels and field gradients, in VASP (169 atoms): 1,002 s on 16 vCPUs (AMD EPYC).", "HSE06 ground state, with core levels and field gradients, in VASP (169 atoms): 2,938 s on 16 vCPUs (Intel Xeon)."]}